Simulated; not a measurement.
{"formula": "CuGe2As3", "space_group": "Cc", "property": "surface energy and work function", "of": {"face": "(1 1 0)", "terminations": ["half a plane of As, with Cu at 0.63 Å beneath it as cut", "half a plane of As, with Cu at 0.31 Å beneath it as cut"]}, "method": {"name": "r²SCAN on a slab", "program": "dft", "known_error": "In our r²SCAN tests, work functions were 0.2 eV too low on average and up to 0.7 (37 faces of 16 crystals), and five elements' mean surface energies within 21% of measurement; compounds' are untested."}, "notes": ["The surface stress is rough: in our test on one face of a metal, it went from 0.8 to 1.9 N/m with the mesh and the thickness.", "The cut leaves half of one plane on each side, and a face that ends in a whole plane can have very different values.", "The cut breaks 6.5 Cu–As (2.34 to 2.36 Å) and 4.3 Ge–As (2.41 to 2.49 Å) bonds per nm², for the two new faces together.", "The slab's two sides differ, so its energy and stress are their means, and any pair of numbers is in the order of the terminations.", "The slab is bare and stoichiometric. A learned potential (PET-OMat) chose its cut and starting positions, from which r²SCAN relaxed it, with its middle held. A reconstruction may have been missed, and no other thickness was tried."], "structure": {"cell": {"a": 6.841, "b": 11.891, "c": 6.861, "beta": 109.19}, "sites": [["Cu", "4a", 0, 0.0835, 0], ["Ge", "4a", 0.0003, 0.2486, 0.509], ["Ge", "4a", 0.0206, 0.4179, 0.0104], ["As", "4a", 0.3654, 0.0818, 0.128], ["As", "4a", 0.3848, 0.254, 0.6248], ["As", "4a", 0.3942, 0.4224, 0.1394]], "relaxed_in": "r²SCAN", "starting_structure": "a calculated one from the Alexandria database", "slab": {"atoms": 48, "thickness_A": 11.4, "surface_cell": {"a": 6.86, "b": 13.72, "gamma": 99.4}}}, "values": {"mean_surface_energy_J_per_m2": 0.8, "work_function_eV": [5.16, 5.0], "mean_tensile_surface_stress_averaged_over_directions_N_per_m": 1.6, "outer_atoms_move_out_from_slab_middle_A": [{"As": -0.23}, {"As": -0.08}]}, "ground_state": {"method": "r²SCAN", "program": "dft", "energy_above_hull_meV_per_atom": 0, "magnetic_order": "none"}, "notes_on_the_results": {"notes": ["Another cut of this face gives 0.8 J/m², as the mean of its two sides."]}, "run_times": {"this_property": ["The learned potential PET-OMat, first guess at the structure, which DFT may not use (12 atoms): 8 s on 4 vCPUs (AMD EPYC).", "The learned potential PET-OMat, screening and relaxations of candidate slabs, 3 runs (at most 112 atoms): from 28 s (1 face) to 4.2 min (15 faces) on 16 vCPUs, summing to 5.5 min.", "r²SCAN relaxation in a fixed cell (24 atoms, 36 k-points, cell with vacuum, 8 steps): 7 s on one H100 GPU.", "r²SCAN relaxation in a fixed cell (24 atoms, 36 k-points, cell with vacuum, 6 steps): 7.3 min on 4 vCPUs (Intel Xeon Platinum 8488C).", "r²SCAN single point (24 atoms, 64 k-points, cell with vacuum): 53 s on 16 vCPUs (AMD EPYC).", "r²SCAN single point, 3 runs: from 2.3 min (12 atoms, 704 k-points) to 8.0 min (24 atoms, 64 k-points, cell with vacuum) on 4 vCPUs (Intel Xeon), summing to 16 min.", "r²SCAN relaxation in a fixed cell, 2 runs (cell with vacuum): 2.4 min (24 atoms, 36 k-points, 9 steps) and 5.0 min (48 atoms, 18 k-points, 6 steps) on 16 vCPUs (Intel Xeon).", "r²SCAN single point, 4 runs: from 82 s (12 atoms, 768 k-points) to 2.8 min (24 atoms, 384 k-points) on 16 vCPUs (Intel Xeon), summing to 8.5 min.", "Together these used 7.5 vCPU-hours and 7 s of an H100.", "These runs were for 4 cuts of its faces together."]}}